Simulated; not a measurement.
{"formula": "Cu2InGaS4", "space_group": "I-4", "property": "point defect", "of": {"defect": "Sn on In's site"}, "method": {"name": "r²SCAN supercell at one k-point, searched from several starting structures in PBEsol, corrected for its size, and set against HSE06's band edges", "program": "VASP 6.6.1, with our DFT code for the band edges and the permittivity, and pydefect 0.10.1 for the correction", "known_error": "Twenty donors' levels were 0.15 eV from measured ones on average, but the seven deeper than 0.1 eV were 0.4 off and the worst 1.4; formation energies were 0.5 eV off for Schottky and Frenkel pairs, nearly all in halides, and a like calculation of neutral oxygen vacancies was 0.8 eV off."}, "notes": ["Charges from +1 to −1 were calculated, in a supercell of 48 atoms whose images lie 10.1 Å apart. There, at one mean-value k-point, away from Γ, VASP relaxed eight defect structures with PBEsol, and then, with r²SCAN, the best at each charge that the defect held. A relaxation stops, often at its first step in the second functional, once it is predicted to gain under 4 meV more in the first or 8 meV in the second, and that gain is counted. One that runs out of steps may have up to 50 meV left. The size correction (after Kumagai and Oba) uses a static permittivity of 10.3 to 10.9 by axis.", "The remaining notes are on the crystal's structure and ground state.", "r²SCAN puts Cu's and Ag's filled d levels too high, so such a compound's gap is typically 0.6 to 1.1 eV too narrow, and can close."], "caution": "Some of these results are doubtful; see the notes after them.", "values": {"host_band_gap_eV": 1.67, "stable_charges": [1, 0, -1], "transition_levels": [{"charges": "+1/0", "above_valence_band_eV": 1.25, "below_conduction_band_eV": 0.42}, {"charges": "0/-1", "above_valence_band_eV": 1.56, "below_conduction_band_eV": 0.11}], "formation_energy_with_fermi_level_at_valence_band_top_eV": {"+1": -0.34, "0": 0.91, "-1": 2.47}, "formation_energy_with_fermi_level_in_mid_gap_eV": 0.5, "growth_for_these_energies": {"favours_the_defect": "most", "chemical_potentials_from_elements_at_0_K_eV": {"Sn": -0.14, "In": -0.89}, "in_equilibrium_with": ["solid CuGaS₂ from the Materials Project", "solid SnS from the Materials Project", "solid Cu₃SnS₄ from Alexandria"]}, "unpaired_electrons": {"+1": 0, "0": 1, "-1": 0}, "capture_of_a_carrier": {"charge_before": 0, "captures": "hole", "zero_phonon_line_eV": 1.25, "relaxation_energy_eV": 0.42, "mean_phonon_energy_meV": 29, "huang_rhys_factor": 14.5, "classical_barrier_to_nonradiative_capture_eV": 0.4, "emission_peak_if_radiative_eV": 0.82, "emission_width_at_300_K_eV": 0.37}}, "structure": {"cell": {"a": 5.416, "c": 10.839}, "sites": [["Cu", "2a", 0, 0, 0], ["Cu", "2c", 0, 0.5, 0.25], ["In", "2b", 0, 0, 0.5], ["Ga", "2d", 0, 0.5, 0.75], ["S", "8g", 0.2342, 0.2363, 0.8685]], "relaxed_in": "r²SCAN", "starting_structure": "a calculated one from the Open Quantum Materials Database"}, "ground_state": {"method": "r²SCAN", "program": "our DFT code", "energy_above_hull_meV_per_atom": 4, "magnetic_order": "none"}, "notes_on_the_results": {"notes": ["Aligned by the mean electrostatic potential, HSE06's valence-band top lies 0.71 eV below r²SCAN's, and its conduction-band bottom 0.15 eV above r²SCAN's, whose gap is 0.81 eV with the supercell's settings. Unless it is said below, a deep level stays put while those edges move, so its depth changes by that edge's shift.", "At a charge of +1, it has 4 S at 2.46 Å, where In had 4 S at 2.48 Å. At a charge of 0, with one unpaired electron and 79% of the atoms' spin on one Sn and four S, it has 4 S at 2.60 Å, where In had 4 S at 2.48 Å. At a charge of −1, it has 4 S at 2.74 Å, where In had 4 S at 2.48 Å.", "These energies put the crystal 4 meV per atom above its competing phases of other formulas, which is within the functional's error, so it is taken as level with them, which narrows the chemical potentials' range or fixes them.", "At a charge of 0 the defect can capture a hole from the valence-band top, which frees 1.25 eV. The atoms then move, by 2.2 amu^½ Å in mass-weighted distance, and give 0.42 eV to phonons, so the emission peaks at 0.82 eV. Of that relaxation, 0.05 eV is the correction for the cell's size, mostly for the ions' polarisation beyond it. The motion and its forces are only those within the cell. By the forces that set off that motion, the phonons' mean energy is 29 meV, and so the Huang–Rhys factor is 15. That makes the band 0.26 eV wide at half its height in the cold, and 0.37 eV at 300 K. The two states' parabolas cross 0.40 eV up, which is the classical barrier to capture without light. Any error in HSE06's gap passes into these energies. Stiff modes rule the phonons' mean energy, so the Huang–Rhys factor is a lower bound. In our tests in GaN, this method's emission peaks were 0.15 to 0.9 eV too low.", "These further numbers aren't settled. At a charge of 0 the search for a trapped electron found one that is bound by 0.56 eV, but only 22% of it lies on its leading atom. The distortion that traps the electron costs 0.37 eV, so that its light would peak at 0.74 eV.", "With the Fermi level less than 0.34 eV above the valence-band top its energy is below zero, so it would form until it had pushed the Fermi level back.", "The level (0/−1) lies inside r²SCAN's own conduction band, and would leave the gap if it moved with that edge to HSE06's. The level (0/−1) lies so near the conduction-band bottom that the charge −1 may not be stable. Only the nearest neighbours are listed, so longer bonds may be left out."]}, "run_times": {"this_property": ["Our DFT code, r²SCAN single point (8 atoms, 75 k-points): 11 s on 4 vCPUs (AMD EPYC).", "Our DFT code, HSE06 single point (8 atoms, 5×5×5 k-mesh): 37 s on 16 vCPUs (AMD EPYC).", "Our DFT code, r²SCAN single point with band energies (8 atoms, 128 k-points, bands at 4 k-points): 14 s on 4 vCPUs (AMD EPYC).", "Our DFT code, r²SCAN DFPT Γ-point phonons, permittivity and Born charges with their ground state (8 atoms, 245 k-points, further k-points of its own for the field's response): 67 s on 16 vCPUs (AMD EPYC).", "pydefect, finite-size charge corrections, 16 runs: 3 to 4 s each on 4 vCPUs (AMD EPYC), summing to 49 s.", "Its runs, timed or not, include those on the perfect crystal, and any on an element, but not those behind its hull of competing phases."]}}